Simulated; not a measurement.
{"formula": "Sn(SCN)F", "space_group": "Pnma", "property": "effective masses", "method": {"name": "r²SCAN+rVV10 without spin–orbit coupling or phonons, as the bare bands' conductivity masses, averaged over each edge's carriers at 300 K", "program": "The DFT code and BoltzTraP2 26.3.1", "known_error": "In our tests against HSE06 with spin–orbit coupling, r²SCAN's mean masses were 8% off for the electrons of 12 semiconductors and 13% off for the holes of nine, which were mostly too light."}, "notes": ["A carrier's mass is the harmonic mean over directions.", "The distance to the next band is the least at one k-point, among the states within 0.1 eV of the edge.", "Spin–orbit coupling on its heavy atoms can change the masses markedly.", "Coordinates of k are in the reciprocal axes of the conventional cell.", "The remaining notes are on the crystal's structure and ground state.", "The gap in r²SCAN+rVV10 is typically 20 to 30% too narrow, by our tests."], "structure": {"cell": {"a": 7.601, "b": 4.292, "c": 11.903}, "sites": [["Sn", "4c", 0.1329, 0.25, 0.1013], ["C", "4c", 0.4314, 0.25, 0.8929], ["N", "4c", 0.3145, 0.25, 0.9575], ["S", "4c", 0.0862, 0.25, 0.7002], ["F", "4c", 0.4215, 0.25, 0.5272]], "relaxed_in": "r²SCAN+rVV10", "starting_structure": "a calculated one from the Materials Project"}, "values": {"electron_mass_mₑ": 0.87, "electron_masses_by_direction_mₑ": {"along a": 0.52, "along b": 0.73, "along c": 6.1}, "electron_density_of_states_mass_mₑ": 3.3, "effective_density_of_conduction_states_at_300_K_per_cm3": 1.5e+20, "conduction_bottom_at": "near k = (0.44, 0.4, 0.06)", "distance_to_the_next_conduction_band_eV": 0.0, "hole_mass_mₑ": 1.2, "hole_masses_by_direction_mₑ": {"along b": 0.88, "along a": 1.0, "along c": 2.3}, "hole_density_of_states_mass_mₑ": 1.9, "effective_density_of_valence_states_at_300_K_per_cm3": 6.4e+19, "valence_top_at": "Γ", "distance_to_the_next_valence_band_eV": 0.0}, "ground_state": {"method": "r²SCAN+rVV10", "program": "dft", "energy_above_hull_meV_per_atom": 246, "magnetic_order": "none"}, "run_times": {"this_property": ["r²SCAN+rVV10 single point with band energies, 6 runs (20 atoms, 30 k-points): from 10 s (bands at 36 k-points) to 39 s (bands at 320 k-points) on 16 vCPUs (AMD EPYC), summing to 2.5 min.", "r²SCAN+rVV10 single point with band energies (20 atoms, 30 k-points, bands at 1 k-point): 16 s on 4 vCPUs (AMD EPYC).", "BoltzTraP2, band interpolation and Boltzmann transport (20 atoms, 8 bands, 696 irreducible k-points): 21 s on 4 vCPUs (AMD EPYC).", "Together these used 43 vCPU-minutes."]}}